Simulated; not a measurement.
{"formula": "KCoO2", "space_group": "I-42d", "property": "piezoelectric response", "method": {"name": "r²SCAN+U (U = 2.3 eV on Co), from the Berry phases and stresses of strained cells, the Born charges and the vibrations at Γ, at 0 K, with those charges from Berry phases, and with the electronic permittivity in HSE06, in its magnetic order", "program": "dft", "known_error": "In our tests of r²SCAN on three crystals like wurtzite, d₃₃ was 2 to 20% from the measured one, and a soft crystal's coefficients, or those whose electrons' and atoms' parts largely cancel, can be much further off; none of those tests was on a magnet."}, "notes": ["Perturbation theory here doesn't take r²SCAN with spin, so the electronic permittivity, on which k² and g rest in part, is HSE06's. In our tests HSE06's electronic permittivity was 5% below the measured one in MnO, and 7 to 25% below PBEsol+U's in four oxides.", "The coefficients are the independent ones of one domain, in Voigt's notation, with x along a and y in the plane of a and b. e is for a held strain, and d for a free crystal. Both change sign in the inverted crystal.", "The remaining notes are on the crystal's structure and ground state.", "In our tests on oxides, the gap in r²SCAN with a U missed measured ones by 0.5 eV on average, and was about as often too wide as too narrow.", "r²SCAN+U can choose the wrong magnetic order, or give one to a crystal that really has none."], "caution": "The crystal's structure or ground state is in some doubt; see the notes after the results.", "values": {"largest_longitudinal_e_C_per_m2": 1.09, "largest_longitudinal_d_pC_per_N": 28.7, "largest_shear_d_pC_per_N": 129, "size_of_hydrostatic_d_pC_per_N": 0.0, "largest_longitudinal_g_mV_m_per_N": 130, "largest_thickness_coupling_k2_percent": 5.7, "largest_shear_thickness_coupling_k2_percent": 23.5, "largest_clamped_film_e31f_C_per_m2": 2.42, "largest_harvesting_figure_GPa": 19.9, "e_C_per_m2": {"e14": 0.34, "e36": 2.15}, "d_pC_per_N": {"d14": 10.2, "d36": 129}, "elastic_constants_GPa": {"C11": 139, "C12": 41.6, "C13": 45.2, "C33": 62.7, "C44": 33.4, "C66": 16.6}}, "structure": {"cell": {"a": 5.784, "c": 7.062}, "sites": [["K", "4a", 0, 0, 0], ["Co", "4b", 0, 0, 0.5], ["O", "8d", 0.3716, 0.25, 0.125]], "relaxed_in": "r²SCAN+U (U = 2.3 eV on Co)", "starting_structure": "a calculated one from the Open Quantum Materials Database"}, "ground_state": {"method": "r²SCAN+U", "program": "dft", "energy_above_hull_meV_per_atom": 18, "magnetic_order": "antiferromagnetic"}, "notes_on_the_results": {"notes": ["The longitudinal e is largest in size along (x, y, z) = (0.58, 0.58, 0.58), at +1.09 C/m². Of that, −0.65 comes from the electrons with the atoms held, and +1.74 from the atoms' shifts.", "A plate's most nearly longitudinal thickness vibration has a coupling k² of up to 5.7%, with the plate's normal along (x, y, z) = (0.61, 0.61, 0.51). Along it, the static permittivity with the cell held is 20.9, and the stiffness against stretching is 106 GPa. A shear thickness vibration's k² is up to 23.5%, with the normal along (x, y, z) = (0.86, 0.00, 0.51). Its motion is along (x, y, z) = (0.00, 1.00, 0.00), with an e of 1.09 C/m² in size and a stiffness at zero field of 21.0 GPa. The static permittivity along that normal is 20.7.", "In a film that its substrate holds in the plane, the transverse coefficient e₃₁,f, which is the charge on its faces for a stretch in the plane, is up to 2.42 C/m² in size, with the film's normal along (x, y, z) = (0.45, 0.45, 0.77). With that normal, e₃₁,f is −2.42 C/m² for a stretch along (x, y, z) = (0.71, −0.71, 0.00), against +0.32 for one across that. Of the −2.42, +1.01 comes from the electrons with the atoms held, and −3.43 from the atoms' shifts, to which the vibration at 99 cm⁻¹ (50% K and 50% O, by kinetic energy) gives −2.08. The harvesting figure e₃₁,f²/ε is up to 19.9 GPa, with the normal along (x, y, z) = (0.54, 0.54, 0.64), where e₃₁,f is 2.27 C/m² in size and the film's relative permittivity is 29.1.", "In size, the largest longitudinal d is 28.7 pC/N, along (x, y, z) = (0.58, 0.58, 0.58). The largest voltage coefficient g of a plate with electrodes on its faces, which is d over the free crystal's permittivity, both along its normal, is 130 mV m/N, along (x, y, z) = (0.67, 0.67, 0.33). The largest shear coefficient of any cut is 129 pC/N in size, with the field along c, and the shear in the plane normal to the field. The crystal isn't polar, so an equal pressure on all sides gives no polarisation.", "For comparison, the crystal was relaxed again and calculated wholly in PBEsol, with a U of 3.32 eV on Co. Its volume there is 1.0% smaller. Its gap on the k-mesh is then 0.87 eV. That gives a largest longitudinal e of 0.98 C/m² and d of 27.4 pC/N. That relaxation, and any run in PBEsol with phonons or Berry phases, count in this record's times, but not in its values.", "The remaining notes are on the crystal's structure and ground state.", "The crystal lies 18 meV per atom above another structure of this formula, a measured one (COD 1527585) in space group P4/nmm."]}, "run_times": {"this_property": ["r²SCAN+U finite-difference Γ-point phonons with their ground state (8 atoms, 192 k-points, spin-polarised): 2.1 min on 16 vCPUs (AMD EPYC).", "r²SCAN+U single point with Berry-phase polarisation, 4 runs (8 atoms, spin-polarised): from 27 s (7×7×7 k-mesh) to 1.8 min (6×6×6 k-mesh) on 4 vCPUs (Intel Xeon), summing to 4.2 min.", "r²SCAN+U single point with Berry-phase polarisation, 9 runs (8 atoms, spin-polarised): from 15 s to 47 s (both of those: 7×7×7 k-mesh) on 16 vCPUs, summing to 4.1 min.", "HSE06 single point (8 atoms, 75 k-points, spin-polarised): 68 s on 16 vCPUs (Intel Xeon).", "HSE06 DFPT permittivity and Born charges with their ground state (8 atoms, 75 k-points, further k-points of its own for the field's response, spin-polarised): 2.0 min on 32 vCPUs (Intel Xeon).", "PBEsol+U single point, 6 runs (8 atoms, spin-polarised): from 7 s (75 k-points, light settings) to 33 s (7×7×7 k-mesh) on 4 vCPUs (Intel Xeon), summing to 97 s.", "PBEsol+U search for the lowest filling of the orbitals, 2 runs (8 atoms, 3×3×3 k-mesh, spin-polarised, light settings): 7 to 25 s each on 4 vCPUs (Intel Xeon).", "PBEsol+U relaxation (8 atoms, 144 k-points, spin-polarised, 6 steps): 42 s on 4 vCPUs (Intel Xeon).", "PBEsol+U single point with band energies (8 atoms, 7×7×7 k-mesh, bands at 151 k-points, spin-polarised): 27 s on 16 vCPUs (Intel Xeon).", "PBEsol+U single point with band energies (8 atoms, 7×7×7 k-mesh, bands at 3 k-points, spin-polarised): 18 s on 4 vCPUs (Intel Xeon).", "PBEsol+U DFPT Γ-point phonons, permittivity and Born charges with their ground state (8 atoms, 7×7×7 k-mesh, 8×8×8 k-mesh for the field's response in a reduced basis, 12×12×12 k-mesh for the sum of the electric susceptibility, spin-polarised): 9.7 min on 16 vCPUs (Intel Xeon).", "PBEsol+U single point with Berry-phase polarisation (8 atoms, 9×9×9 k-mesh, spin-polarised): 47 s on 4 vCPUs (Intel Xeon).", "PBEsol+U single point with Berry-phase polarisation, 4 runs (8 atoms, 9×9×9 k-mesh, spin-polarised): 16 to 59 s each on 16 vCPUs, summing to 2.4 min.", "Together these used 6.9 vCPU-hours."]}}